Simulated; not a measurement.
{"property": "capture of carriers at a defect's level", "host": "monoclinic HfO₂", "formula": "HfO2", "space_group": "P2_1/c", "defect": "C on a site of O next to W on a site of Hf", "symbol": "C_O–W_Hf", "level": "(+1/0)", "lies_on": "site 2 of O's 2 kinds (3 Hf at a mean 2.08 Å in the crystal)", "series": ["Capture at the levels of C_O–W_Hf in monoclinic HfO₂", "Capture at the (+1/0) level of C_O in monoclinic HfO₂, alone and with a neighbouring defect", "Capture at the (+1/0) level of W_Hf in monoclinic HfO₂, alone and with a neighbouring defect"], "method": "Every value is calculated by DFT, and not measured, in our plane-wave PAW DFT code. Each is under its method's name: the screened hybrid HSE06; DD-r²SCAN, which is r²SCAN with a share of 1/ε∞ = 0.22 of unscreened exact exchange; the middle-range hybrid HISS; or plain r²SCAN, whose gap is too narrow. The cell has 144 sites, on r²SCAN's lattice, with one mean-value k-point and smooth cutoffs centred on 510 eV (HSE06 and HISS) and 540 eV (DD-r²SCAN and r²SCAN). Each charge's start came from a search of many sites, shapes and spins in r²SCAN and HSE06, on an earlier build. HSE06 relaxed those starts. To find two states that a downhill path joins, one charge's structure is then given the other charge and relaxed. Each method relaxed both states at those spins, and followed each along the line through the minima, with closed shells kept unpolarised. Lower electronic states were searched for at both minima's structures, and not at the other points. The points take a looser SCF tolerance than the default, which moved a test's energy by under 0.2 meV. Where the carrier leaves its orbital on the defect, the difference of the two curves is extended as a straight line. Levels have Kumagai and Oba's correction (Phys. Rev. B 89, 195205), and count from that method's own band edges. The ions beyond the cell are added, as a second vibration that a point charge displaces, to the relaxation energies, Huang–Rhys factors, light, barriers and cross-sections. Cross-sections follow Alkauskas, Yan and Van de Walle (Phys. Rev. B 90, 075202), on each method's anharmonic curves. All take HSE06's electron–phonon coupling with the bands within 26 meV of the edge, uncorrected for the cell's charge, and a point charge's Sommerfeld factor at HSE06's harmonic mean mass. That analysis is by our own code. There is no spin–orbit coupling, dispersion term, vibrational entropy or narrowing of the gap by vibrations.", "lab_check": {"result": "This kind missed most of the marks that were set before it was compared with measurements. Only its levels passed. The figures are HSE06's, mostly for Si, Ge and GaN, and no gate oxide or silicon nitride was checked.", "levels": "Passed in HSE06 and DD-r²SCAN, and missed in the other two. 55 of 57 were found, and missed by 0.13 eV on average (10% of the gap), and by up to 0.67. DD-r²SCAN's missed by 0.13, HISS's by 0.18 and r²SCAN's by 0.28. Differences within a host missed by 0.14 eV, which is 90% of their mean size, though those over 0.2 eV had the right sign in 93% of pairs. The only three in oxides (Ga₂O₃ and ZnO) were all about 0.4 eV too shallow (34 to 71% of their depth). HSE06's gaps of GaN and AlN are 8% too narrow, and the other hybrids' 5 to 16% too wide. Oxides' gaps may be further off.", "relaxation_energies": "Missed. 20 were too large by 0.17 eV on average (53% of the measured mean), as an offset and not a factor, and the other hybrids' were larger still. In GaN about 0.07 eV of that comes from how the measured ones are defined. Changes within a host were good to 28%, and those over 0.1 eV had the right sign in 96% of pairs. Ten phonon energies were 37% too low, largely as they leave out the ions beyond the cell.", "light": "Missed. All 16 energies were too low, by 0.45 eV on average (17%; DD-r²SCAN's missed by 12% and HISS's by 11%) and by up to 1.3 in ZnO, though changes over 0.2 eV within a host all had the right sign. Ten widths in GaN were within 11% on average, but their order was unreliable.", "cross_sections": "Missed badly. 30 of 44 got a value. The 16 that release under three times their relaxation energy were off by a median factor of 10, and by up to 10⁵. The other 14 were off by a median factor of about 6,000, and by up to 10¹⁰ or more, nearly all too low, as were all 7 at attractive centres.", "barriers": "Missed. The cross-sections' own had a value for only 11, which missed by 0.02 eV on average, or as much as their size. Of the 16 classical barriers on the curves, 8 were under 0.1 eV, and the rest were 0.12 to 2.3 eV. So a high barrier or a small cross-section here doesn't show that the real capture is slow."}, "known_error": "A random sample, of 69 levels of 25 defects, was repeated in HSE06 in a cell about twice as large, at one k-point. In gaps over 2 eV the levels moved by 0.3% of the gap on average, the relaxation energies by 1.5% of their mean and the barriers by 5% of theirs. In narrower gaps those were 1.3%, 7% and 27%, the last mostly in a few cases. Cross-sections typically moved under twofold, but at worst by over 10⁵ (in Ge). By the later, fuller set of those repeats, about one in nine distances between the minima, and one in seven Huang–Rhys factors, moved by 10% or more. Searching 26 crossings in all coordinates changed their barriers by about 20% of their mean, and lowered 5 by over 0.1 eV. In a small cell, VASP's HSE06 repeated 172 sums of the two relaxation energies to 0.3% of their mean in the wider gaps, and to 0.5% in the narrower. In one more it ended in another electronic state, and was 55% higher. A barrier that rests on an extended curve is rough. Searching 61 defects again, with three times the random moves, found a lower state at 7 of their 183 stable charges (4%).", "definitions": "Q is the mass-weighted distance along the straight line from the higher charge's minimum (x = 0) to the lower's (x = 1). A charge's relaxation energy is its energy at the other's structure above its own minimum. Its phonon energy is from the cell's curvature along Q about that minimum, and its Huang–Rhys factor counts the phonons in its relaxation. A barrier on the curves is the least classical energy at which the two states meet, with the carrier at its band's edge. Tunnelling or a crossing off the line can make a real activation energy far lower, and a repulsive centre's field adds to it. Marcus's is (released − λ)²/4λ, for the mean relaxation energy λ, where the two are within twofold. A capture is inverted if it releases more than the final charge's relaxation energy. Light's energies are vertical ones, between the level and that band's edge. They're given where they lie in the gap and both charges keep the carrier on the defect, and don't show that it glows. A width is at half height, for a Gaussian. It takes one vibration along the line for all those in the cell, and so is narrower than they would give wherever soft and stiff ones both take part. A cross-section is for direct capture by many phonons alone, into one final structure, and is the coefficient over √(3kT/m), with the density-of-states mass. It leaves out capture through excited or hydrogen-like states, other vibrations, Auger capture and light, so a real one can be far larger. The carrier is taken to be in its band, though many oxides trap holes by themselves. A host's atom between the sites, with an empty site beside it, has sometimes just swung aside by about 1 Å, with its bonds whole. A small v is a vacancy.", "notes_with_values_in_HSE06_unless_they_name_another_method": ["In this host HSE06 traps a hole with no defect, about 0.11 eV from its band's edge. So a defect binds one only by as much as its level is deeper than that.", "Some of these results are doubtful; see the notes after them."], "band_gap_eV": {"HSE06": 5.72, "DD-r²SCAN": 6.58, "HISS": 6.58, "r²SCAN": 4.59}, "level_above_valence_band_eV": {"HSE06": 1.91, "DD-r²SCAN": 2.37, "HISS": 2.48, "r²SCAN": 1.25}, "distance_between_the_minima_u½Å": {"HSE06": 2.32, "DD-r²SCAN": 2.37, "HISS": 2.44, "r²SCAN": 2.2}, "longest_move_of_an_atom_Å": {"HSE06": 0.12, "DD-r²SCAN": 0.13, "HISS": 0.13, "r²SCAN": 0.11}, "part_of_each_relaxation_energy_from_ions_beyond_the_cell_eV": 0.28, "states": [{"charge": 1, "net_spin_μB": 1, "structure_in_HSE06": "One C lies on a 3-fold site of O, with 1 W at 1.84 Å, 2 Hf at 2.27 to 2.35 Å and 6 O at 2.48 to 2.86 Å. One W lies on a 7-fold site of Hf, with 1 C at 1.84 Å and 6 O at 1.94 to 2.31 Å. Those two atoms are 1.84 Å apart.", "relaxation_energy_eV": {"HSE06": 1.03, "DD-r²SCAN": 1.08, "HISS": 1.15, "r²SCAN": 0.92}, "phonon_energy_meV": {"HSE06": 34, "DD-r²SCAN": 34, "HISS": 35, "r²SCAN": 34}, "Huang_Rhys_factor": {"HSE06": 25.0, "DD-r²SCAN": 26.0, "HISS": 28.0, "r²SCAN": 22.0}}, {"charge": 0, "net_spin_μB": 0, "structure_in_HSE06": "One C lies on a 3-fold site of O, with 1 W at 1.76 Å, 2 Hf at 2.21 to 2.27 Å and 4 O at 2.59 to 2.73 Å. Those two atoms are 1.76 Å apart.", "relaxation_energy_eV": {"HSE06": 1.09, "DD-r²SCAN": 1.14, "HISS": 1.21, "r²SCAN": 1.0}, "phonon_energy_meV": {"HSE06": 36, "DD-r²SCAN": 36, "HISS": 37, "r²SCAN": 36}, "Huang_Rhys_factor": {"HSE06": 26.0, "DD-r²SCAN": 27.0, "HISS": 29.0, "r²SCAN": 24.0}}], "electron_capture": {"reaction": "C_O–W_Hf(+1) + e⁻ → C_O–W_Hf(0)", "centre": "attractive", "energy_released_eV": {"HSE06": 3.81, "DD-r²SCAN": 4.21, "HISS": 4.1, "r²SCAN": 3.34}, "Marcus's_barrier_eV": {"HSE06": 1.78, "DD-r²SCAN": 2.16, "HISS": 1.81, "r²SCAN": 1.47}, "emitted_light_eV": {"HSE06": 2.71, "DD-r²SCAN": 3.07, "HISS": 2.88, "r²SCAN": 2.34}, "its_width_at_0_K_eV": {"HSE06": 0.54, "DD-r²SCAN": 0.55, "HISS": 0.56, "r²SCAN": 0.52}, "absorbed_light_that_frees_the_carrier_eV": {"HSE06": 4.84, "DD-r²SCAN": 5.29, "HISS": 5.24, "r²SCAN": 4.26}, "doubts_on_the_cross_section": "In HSE06 the capture releases over three times its relaxation energy, where one vibration gives far too little, and other routes usually take over. An attractive centre often captures much faster through its hydrogen-like states.", "direct_multiphonon_cross_section_at_300_K_cm²": {"HSE06": "under 1e-24", "DD-r²SCAN": "under 1e-24", "HISS": "under 1e-24", "r²SCAN": "under 1e-24"}, "in_HSE06": {"coupling_eV_per_u½Å": 0.0035, "coupling_taken_at": "C_O–W_Hf(0)", "Sommerfeld_factor_at_300_K": 10.0}}, "hole_capture": {"reaction": "C_O–W_Hf(0) + h⁺ → C_O–W_Hf(+1)", "centre": "neutral", "energy_released_eV": {"HSE06": 1.91, "DD-r²SCAN": 2.37, "HISS": 2.48, "r²SCAN": 1.25}, "barrier_rests_on_an_extended_curve_in": "DD-r²SCAN, HISS and r²SCAN", "barrier_on_the_curves_eV": {"r²SCAN": 0.03}, "Marcus's_barrier_eV": {"HSE06": 0.17, "DD-r²SCAN": 0.36, "HISS": 0.36, "r²SCAN": 0.02}, "emitted_light_eV": {"HSE06": 0.88, "DD-r²SCAN": 1.29, "HISS": 1.33, "r²SCAN": 0.33}, "its_width_at_0_K_eV": {"HSE06": 0.51, "DD-r²SCAN": 0.52, "HISS": 0.53}, "absorbed_light_that_frees_the_carrier_eV": {"HSE06": 3.01, "DD-r²SCAN": 3.51, "HISS": 3.69, "r²SCAN": 2.25}, "doubts_on_the_cross_section": "With the coupling at C_O–W_Hf(0) instead, HSE06 gives 7e-18 cm².", "direct_multiphonon_cross_section_at_300_K_cm²": {"HSE06": 5.6e-19, "DD-r²SCAN": 4.4e-21, "HISS": 4e-21, "r²SCAN": 3.7e-17}, "its_range_among_the_hybrids_in_decades": 2.1, "in_HSE06": {"coupling_eV_per_u½Å": 0.002, "coupling_taken_at": "C_O–W_Hf(+1)", "Sommerfeld_factor_at_300_K": 1.0, "coefficient_at_300_K_cm³_per_s": 3.7e-12, "cross_section_cm²": {"150 K": 3.1e-19, "450 K": 1.1e-18}, "its_activation_energy_near_300_K_eV": 0.04}}, "agreement_between_methods": {"the_level_lies": {"in the gap's lower half": "HSE06, DD-r²SCAN, HISS and r²SCAN"}, "the_lower_barrier_on_the_curves_is": {"the hole's": "HSE06, DD-r²SCAN, HISS and r²SCAN"}, "the_electron's_capture_is": {"inverted": "HSE06, DD-r²SCAN, HISS and r²SCAN"}, "the_hole's_capture_is": {"inverted": "HSE06, DD-r²SCAN, HISS and r²SCAN"}, "range_of_λ_among_the_hybrids_as_percent_of_its_mean": 10}, "atoms_in_HSE06": {"orbital_that_takes_the_carrier": "By Löwdin's projections at x = 0.5 and one k-point, which can make like atoms differ, it has 39% on C1 (mostly p), 22% on W1 (mostly d), 12% on O1 (mostly p) and 6% on O5 (mostly p), and 1% on the half of the atoms that is furthest from the defect.", "bonds_and_near_distances_that_change_most_Å_from_+1_to_0": ["O6–W1 2.311 → 2.472", "Hf3–O1 2.156 → 2.069", "Hf2–C1 2.351 → 2.267", "O3–W1 2.030 → 2.112", "C1–W1 1.838 → 1.760", "O1–W1 1.935 → 2.011"], "columns": "atom | place at x = 0, in Å from the defect's middle | move to x = 1, in Å | moments at x = 0 and 1, in μB | Bader charges likewise", "nearest_atoms": ["C1 | 0.59 0.64 -0.31 | -0.02 0.08 0.00 | 0.48 0.00 | -1.07 -1.27", "W1 | -0.59 -0.64 0.31 | 0.07 0.09 -0.04 | 0.10 0.00 | 2.75 2.52", "O1 | 0.98 -1.73 0.59 | 0.04 -0.06 0.02 | 0.12 0.00 | -1.24 -1.31", "O3 | -1.20 -2.03 -1.03 | 0.03 -0.01 -0.03 | 0.00 0.00 | -1.35 -1.37", "O4 | 0.06 -0.12 2.22 | 0.01 0.01 -0.02 | 0.01 0.00 | -1.31 -1.31", "Hf1 | 2.40 2.00 -0.14 | -0.02 -0.02 0.00 | 0.04 0.00 | 2.70 2.69", "O6 | -1.69 -2.25 1.54 | -0.04 -0.03 0.01 | 0.00 0.00 | -1.38 -1.38", "Hf2 | -0.13 1.52 -2.37 | -0.02 -0.03 0.06 | 0.06 0.00 | 2.73 2.71", "Hf3 | 2.31 -3.25 -0.16 | -0.02 0.02 0.02 | 0.01 0.00 | 2.78 2.77"]}, "curves_in_HSE06": {"columns": "x | Q in u½Å | the cell's energy in eV above its own minimum, of C_O–W_Hf(+1) | of C_O–W_Hf(0). Brackets mark a point that the curve leaves out, as one charge's electrons are changing their state there or before it, and a dash one that wasn't obtained.", "points": ["-1.87 | -4.33 | 2.599 | 6.228", "-1.37 | -3.17 | 1.399 | 4.352", "-0.89 | -2.07 | 0.599 | 2.834", "-0.43 | -1.00 | 0.140 | 1.642", "0.00 | 0.00 | 0.000 | 0.810", "0.25 | 0.58 | 0.047 | 0.458", "0.50 | 1.16 | 0.187 | 0.205", "0.75 | 1.74 | 0.421 | 0.051", "1.00 | 2.32 | 0.745 | 0.000", "1.41 | 3.27 | 1.456 | 0.142", "1.85 | 4.28 | (2.370) | 0.602", "2.29 | 5.30 | – | 1.402", "2.75 | 6.37 | – | 2.602"]}, "host_crystal": {"primitive_cell_Å": ["5.1136 0.0000 -0.0068", "0.0000 5.1816 0.0000", "-0.8647 0.0000 5.2237"], "supercell_matrix": [[-1, 2, -1], [1, 2, 1], [2, -1, -1]], "nearest_image_Å": 12.4, "means_over_directions_in_r²SCAN": {"optical_permittivity": 4.55, "static_permittivity": 17.6, "mean_longitudinal_optical_phonon_meV": 83}, "masses_of_one_band_and_valley_in_HSE06": {"electron": {"density_of_states": 1.6, "harmonic_mean": 1.3}, "hole": {"density_of_states": 3.1, "harmonic_mean": 2.7}}}, "notes_on_the_results": {"notes_with_values_in_HSE06_unless_they_name_another_method": ["This C_O–W_Hf(+1) lies 0.04 eV above the lowest that was found at that charge, which lies on site 1 of O's 2 kinds (4 Hf at a mean 2.20 Å in the crystal). The level between the two charges' lowest states, which needs a change of site, is at 1.95 eV from the valence band's edge.", "C_O–W_Hf(+1) is never the lowest charge (a negative U), by at least 0.30 eV: +2 and 0 are equal at 2.25 eV from the valence band's edge, though their lowest states and its own aren't all on one kind of site.", "When the lowest C_O–W_Hf(+1) was given an electron, it relaxed to a state 0.10 eV above the lowest C_O–W_Hf(0), which lies on site 2 of O's 2 kinds (3 Hf at a mean 2.08 Å in the crystal)."]}, "run_times": ["HSE06 relaxation and search for lower electronic states in our DFT code, 4 runs (144 atoms): 32 to 48 s each on one H100.", "HSE06 in our DFT code: both charges' relaxations, the points of both curves, and the searches for lower electronic states (144 atoms): 341 s on one H100.", "HSE06 relaxation of the perfect supercell, and band edges in the primitive cell, in our DFT code (144 atoms): 19 s on one H200.", "HSE06 electron–phonon couplings with the band edges in our DFT code (144 atoms): 202 s on one H100.", "DD-r²SCAN in our DFT code: both charges' relaxations, the points of both curves, and the searches for lower electronic states (144 atoms): 385 s on one H100.", "DD-r²SCAN relaxation of the perfect supercell, and band edges in the primitive cell, in our DFT code (144 atoms): 17 s on one H200.", "HISS in our DFT code: both charges' relaxations, the points of both curves, and the searches for lower electronic states (144 atoms): 361 s on one H100.", "HISS relaxation of the perfect supercell, and band edges in the primitive cell, in our DFT code (144 atoms): 49 s on one H200.", "r²SCAN in our DFT code: both charges' relaxations, the points of both curves, and the searches for lower electronic states (144 atoms): 1,312 s on 32 vCPUs (Intel Xeon 6975P-C).", "r²SCAN relaxation of the perfect supercell, and band edges in the primitive cell, in our DFT code (144 atoms): 20 s on 32 vCPUs (AMD EPYC)."]}